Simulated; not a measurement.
{"formula": "Tl3PuSb2S6", "space_group": "P-1", "property": "magnetic ground state among collinear orders", "method": {"name": "r²SCAN+rVV10", "program": "dft", "known_error": "On compounds of Ce, Yb and the actinides in our tests, it told rightly whether a magnet has a net moment or is an antiferromagnet in 29 of 41, and gave moments to 30 of 43 that have no magnetic order."}, "notes": ["The moments are spins alone, and a site's is that within a sphere whose radius is about 0.4 of its atom's shortest bond.", "The values with spin–orbit coupling rest on a further run, with no atom moved and the spins started along c. All the others leave it out. A small change in an actinide's spin doesn't show that the coupling matters little.", "A partly filled 5f shell has several states in r²SCAN, and a calculation can end in one that is up to 0.1 eV per atom above the lowest, with another gap and another ranking of the magnetic orders. An order of the 5f electrons can distort a crystal far more here than it really does: in our tests it strained a cubic one by 3.5%.", "The moments on plutonium are the spins alone, without the orbital moment, which opposes the spin and is usually as large or larger. The real moments on plutonium, and their order, may be quite different, or they may vanish. With five 5f electrons plutonium's real moment is about 1 μB at most, and with six it is zero, so a larger spin here doesn't mean a larger real moment.", "r²SCAN puts the filled 5f levels of plutonium too high and the empty ones too low, so the real gap may be much wider than r²SCAN's.", "The ground state's two gaps alone don't show whether spin–orbit coupling has inverted the bands.", "With spin–orbit coupling a gap in r²SCAN+rVV10 is usually too narrow, unless the bands are inverted, so it needn't be nearer the real one than the gap without."], "caution": "Some of these results are doubtful; see the notes after them.", "structure": {"cell": {"a": 7.085, "b": 7.102, "c": 7.691, "alpha": 71.53, "beta": 81.13, "gamma": 60.29}, "sites": [["Tl", "1a", 0, 0, 0], ["Tl", "2i", 0.3373, 0.3102, 0.999], ["Pu", "1g", 0, 0.5, 0.5], ["Sb", "2i", 0.3339, 0.8245, 0.5243], ["S", "2i", 0.0314, 0.7451, 0.7073], ["S", "2i", 0.3166, 0.0832, 0.6961], ["S", "2i", 0.3484, 0.5332, 0.2798]], "relaxed_in": "r²SCAN+rVV10", "starting_structure": "a calculated one from the Alexandria database"}, "values": {"magnetic_order": "antiferromagnetic", "kind_of_order_is_decided_in_this_method": false, "net_moment_μB_per_formula_unit": 0.0, "site_moments_μB": {"Pu": [4.72, -4.72]}, "with_spin_orbit": {"sizes_of_spin_moments_μB": {"Pu": 4.53}}, "without_it_on_the_same_k_points": {"sizes_of_spin_moments_μB": {"Pu": 4.72}}, "list_of_orders_from_another_structure_or_filling": [{"order": "the ground state's order (spins opposed in half of the Pu–Pu pairs at 6.98 Å and none at 7.70 Å)", "energy_meV_per_magnetic_atom": -11.4}, {"order": "spins opposed in half of the Pu–Pu pairs at 6.98 Å and all at 7.70 Å", "energy_meV_per_magnetic_atom": -10.9}, {"order": "spins opposed in all of the Pu–Pu pairs at 6.98 Å and none at 7.70 Å", "energy_meV_per_magnetic_atom": -0.7}, {"order": "parallel spins", "energy_meV_per_magnetic_atom": 0}]}, "ground_state": {"method": "r²SCAN+rVV10", "program": "dft", "energy_above_hull_meV_per_atom": 23}, "notes_on_the_results": {"notes": ["By their coarse meshes of k-points, the list's energies can be several meV off.", "The runs in the list of orders had another structure, spin state or filling of the orbitals than the ground state, so their energies don't measure the coupling of its spins.", "The crystal's relaxation began in space group C2/m with 12 atoms in the primitive cell, and didn't keep that symmetry.", "The magnetic order is undecided, since the lowest states are too close to rank with confidence. One of them has a net moment of 5.0 μB per formula unit, and the values are for another. Spins are parallel out to 7.09 Å, and opposed in all of the Pu–Pu pairs at 7.10 Å and in all at 7.12 Å. The spins form alternating (010) layers, 5.9 Å apart. With its spins parallel, the net moment is 5.00 μB per formula unit, which counts the spin outside the spheres too.", "This is the lowest state found from six collinear starts. The list's distances and energies, per Pu, are from rougher runs with fewer k-points, on the structure to which parallel spins first relaxed. With the two compared states relaxed and with the full k-points, this state lies 0.6 meV per Pu below parallel spins. The gap depends on the order: in r²SCAN+rVV10 and on the same k-points, another state, with a net moment of 5.0 μB per formula unit, has a gap that is 0.08 eV narrower. The list leaves out further states, from +2.0 up.", "Parallel spins gain 75 meV per Pu by a distortion that changes the crystal's symmetry, to which an opposed order led, and the comparison allows for that. Much of that gain may come from another filling of the f orbitals, and not from the atoms' moves."]}}